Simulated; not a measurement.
{"material": "Pnma GeSe(100) on Fm-3m HgF₂(111)", "family": "junctions of semiconductors and insulators", "design": {"substrate": "HgF2", "film": "GeSe", "fit": 1}, "method": "One abrupt interface between two stoichiometric slabs in vacuum, at 0 K, with the film strained to the substrate. Indices are on the axes of each space group's standard setting. Each crystal was relaxed beforehand in r²SCAN+rVV10 in VASP. The learned potential PET-MAD ranked its faces and endings, and with D3 chose the arrangement, and but for magnetic metals and some other magnets set the film's thinning and inner displacements and each slab's far face, which DFT holds as they are. r²SCAN+rVV10 in our DFT code (PAW, 480 eV, dipole correction) relaxed up to 6 Å on each side of the interface, and the same atoms of each slab alone, for up to three pairs of endings. The values are those of the pair with the highest work of separation less the cost of its two cuts, which is the potential's less what the bare slabs gain in DFT. Band edges are those of the unstrained bulk crystals in HSE06, plus any spin–orbit shift from r²SCAN in VASP, lined up by the atoms' potentials in each slab's middle, and followed to the interface along any field there.", "check_against_measurements": {"summary": "The valence offsets were compared with published measurements on 103 pairs, whatever face was measured, and the conduction offsets on 40, many of them derived from measured gaps. They were 0.91 and 0.93 eV off (root mean square). Half of the valence offsets were within 0.38 eV, but 19 missed by over 1 eV, and the worst by 3.9 eV. Sorted afterwards, those with a face that is said to be made neutral by a partly filled plane, or with a warning of a field, did no better than predicting no change, and those with a gap of over 6 eV were about 1.2 eV off. The work and the dipole are unchecked. About a fifth of the library was added after this comparison: most of its magnets, ordered alloys and semimetals, every crystal of over 24 atoms, and those with Pr, Nd or a noble gas.", "properties": {"valence offset": {"bar": "missed, with a mean error in a change of 0.92 eV, against a bar of 0.35 and 1.76 for predicting no change", "least_change_taken_as_resolved": "0.95 eV"}, "conduction offset": {"bar": "missed, with a mean error in a change of 0.70 eV, against a bar of 0.35 and 1.42 for predicting no change", "least_change_taken_as_resolved": "0.95 eV"}}}, "known_limit": "Our DFT code often warns that a k-mesh, which is shifted off Γ, lacks the crystal's symmetry. For 107 bulk crystals with that warning, the HSE06 gaps were within 0.1 eV of VASP's. Its effect on the slabs is untested.", "warnings": ["Nothing tests how far the two crystals would react in time, or whether this interface could be grown. Other faces, endings or oxygen contents can give very different values."], "caution": "Some of these results are doubtful; see the notes after them.", "substrate": {"formula": "HgF2", "space_group": "Fm-3m", "lattice_lengths_A": [5.54, 5.54, 5.54], "face": "(111)", "cells_in_the_ending": 1, "outer_planes_before_relaxing": "F, Hg at 0.8 Å, F at 1.6 Å", "on_the_relaxed_bare_face": "each element's outermost atom lies at a depth of 0.0 Å for F and 0.8 Å for Hg", "hse06_gap_eV": 2.48, "r2scan_rvv10_gap_without_spin_orbit_coupling_eV": 1.44, "spin_orbit_coupling_included": true, "bare_ionisation_energy_eV": 8.83, "bare_electron_affinity_eV": 6.35}, "film": {"formula": "GeSe", "space_group": "Pnma", "lattice_lengths_A": [10.904, 3.785, 4.571], "face": "(100)", "cells_in_the_ending": 1, "outer_planes_before_relaxing": "GeSe, GeSe at 2.6 Å", "on_the_relaxed_bare_face": "each element's outermost atom lies at a depth of 0.0 Å for Ge and 0.2 Å for Se", "note": "The lattice lengths are the unstrained crystal's, and the bare levels the strained film's.", "hse06_gap_eV": 1.33, "r2scan_rvv10_gap_without_spin_orbit_coupling_eV": 1.04, "spin_orbit_coupling_included": true, "bare_ionisation_energy_eV": 4.97, "bare_electron_affinity_eV": 3.64}, "fit": "3 cells of GeSe(100) on 4 of HgF₂(111), with [010] along [10-1], in 53.2 Å² and 144 atoms; the film is strained by +3.5% and −1.0% in the plane and −0.2% along its normal", "values": {"valence_offset_eV": 2.27, "conduction_offset_eV": 1.12, "work_of_separation_J_per_m2": 0.53, "shortest_distance_across_A": 2.03, "interface_dipole_eV": -1.59, "alignment": "staggered (type II), with the lower conduction edge in HgF₂ and the higher valence edge in GeSe"}, "standard_errors": {"valence_offset_eV": 0.2, "conduction_offset_eV": 0.2, "interface_dipole_eV": 0.2}, "definitions": {"valence_offset_eV": "The film's valence edge less the substrate's.", "conduction_offset_eV": "The film's conduction edge less the substrate's.", "work_of_separation_J_per_m2": "The energy to part the interface into two relaxed slabs, with the film still strained.", "shortest_distance_across_A": "The shortest distance between an atom of the substrate and one of the film.", "interface_dipole_eV": "How far joining raises the film's levels against the substrate's, from where a common vacuum level puts them.", "standard_errors": "Rough allowances for tied endings, a field in a slab, charge in r²SCAN's bands or a semimetal's gap on the k-mesh. They aren't statistical, and leave out the method's own error."}, "search": ["the learned potential PET-MAD, with D3's dispersion, relaxed 32 placings, and has a work of separation of 0.56 J/m² for this one", "HgF₂ ends, before relaxing and in one cell of its face, in F, Hg at 0.8 Å, F at 1.6 Å", "GeSe ends, before relaxing and in one cell of its face, in GeSe, GeSe at 2.6 Å"], "other_endings": [], "bonding": "shortest distance across 2.03 Å (Ge–F, the film's atom first); contacts within 1.17 times their covalent radii and 0.7 Å of both atoms' shortest: Ge–F 1.9 per nm² at 2.03 Å, Ge–Hg 1.9 per nm² at 2.74 Å, Se–Hg 1.9 per nm² at 2.90 Å", "structure": {"cell_A": [[3.917, 0.0, 0.0], [0.0, 13.57, 0.0], [0.0, 0.0, 61.44]], "symbols": "F Hg F F Hg F F Hg F F Hg F F Hg F F Hg F F Hg F F Hg F F Hg F F Hg F F Hg F F Hg F F Hg F F Hg F F Hg F F Hg F F Hg F F Hg F F Hg F F Hg F F Hg F F Hg F F Hg F F Hg F F Hg F F Hg F F Hg F F Hg F Ge Se Se Ge Ge Se Se Ge Ge Se Se Ge Ge Se Se Ge Ge Se Se Ge Ge Se Se Ge Ge Se Se Ge Ge Se Se Ge Ge Se Se Ge Ge Se Se Ge Ge Se Se Ge Ge Se Se Ge Ge Se Se Ge Ge Se Se Ge Ge Se Se Ge", "substrate_atoms": 84, "positions_from_the_learned_potential_A": [[3.92, 2.27, 6.8], [3.91, 0.01, 7.56], [1.96, 1.14, 8.36], [3.91, 0.0, 10.0], [1.96, 1.13, 10.77], [3.92, 2.26, 11.57], [1.96, 1.13, 13.17], [0.0, 2.26, 13.97], [0.0, 0.0, 14.77], [0.0, 2.26, 16.37], [0.0, 0.0, 17.17], [1.96, 1.13, 17.97], [0.0, 0.0, 19.57], [1.96, 1.13, 20.37], [0.0, 2.26, 21.17], [1.96, 1.13, 22.82], [3.92, 2.27, 23.56], [3.92, 0.09, 24.47], [0.0, 2.41, 26.15], [0.0, 13.54, 26.77], [1.97, 1.01, 27.5], [1.96, 5.66, 6.8], [1.96, 3.4, 7.56], [3.91, 4.53, 8.36], [1.96, 3.39, 10.0], [3.92, 4.52, 10.77], [1.96, 5.65, 11.57], [0.0, 4.52, 13.17], [1.96, 5.65, 13.97], [1.96, 3.39, 14.77], [1.96, 5.65, 16.37], [1.96, 3.39, 17.17], [0.0, 4.52, 17.97], [1.96, 3.39, 19.57], [0.0, 4.52, 20.37], [1.96, 5.65, 21.17], [3.92, 4.5, 22.82], [1.96, 5.62, 23.55], [1.96, 3.38, 24.44], [1.95, 5.59, 26.13], [1.96, 3.35, 26.84], [3.91, 4.85, 27.92], [3.92, 9.05, 6.8], [3.91, 6.79, 7.56], [1.96, 7.92, 8.36], [3.91, 6.79, 10.0], [1.96, 7.91, 10.77], [3.92, 9.05, 11.57], [1.96, 7.92, 13.17], [0.0, 9.05, 13.97], [0.0, 6.79, 14.77], [0.0, 9.05, 16.37], [0.0, 6.79, 17.17], [1.96, 7.92, 17.97], [0.0, 6.79, 19.57], [1.96, 7.92, 20.37], [0.0, 9.05, 21.17], [1.96, 7.88, 22.8], [3.91, 9.06, 23.5], [3.91, 6.73, 24.38], [3.92, 9.05, 25.92], [3.91, 6.88, 26.68], [1.96, 8.0, 27.58], [1.96, 12.45, 6.8], [1.96, 10.18, 7.56], [3.91, 11.31, 8.36], [1.96, 10.18, 10.0], [3.92, 11.31, 10.77], [1.96, 12.44, 11.57], [0.0, 11.31, 13.17], [1.96, 12.44, 13.97], [1.96, 10.18, 14.77], [1.96, 12.44, 16.37], [1.96, 10.18, 17.17], [0.0, 11.31, 17.97], [1.96, 10.18, 19.57], [0.0, 11.31, 20.37], [1.96, 12.44, 21.17], [3.92, 11.36, 22.8], [1.96, 12.46, 23.55], [1.96, 10.17, 24.33], [1.96, 12.38, 25.96], [1.96, 10.19, 26.71], [3.91, 11.21, 27.62], [1.91, 2.25, 54.64], [3.87, 0.56, 54.44], [1.92, 2.81, 52.18], [3.87, 4.5, 51.98], [1.95, 1.04, 49.16], [3.91, 2.71, 48.9], [1.95, 4.98, 46.68], [3.91, 3.31, 46.41], [1.94, 2.23, 43.72], [3.9, 0.56, 43.46], [1.94, 2.82, 41.24], [3.9, 4.48, 40.97], [1.95, 1.04, 38.28], [3.91, 2.71, 38.02], [1.95, 4.98, 35.8], [3.91, 3.31, 35.53], [1.95, 2.27, 32.16], [3.91, 0.57, 31.98], [1.94, 3.1, 29.75], [3.9, 4.81, 29.93], [1.91, 11.3, 54.64], [3.87, 9.61, 54.44], [1.92, 11.86, 52.18], [3.87, 13.55, 51.98], [1.95, 10.09, 49.16], [3.91, 11.76, 48.9], [1.95, 0.45, 46.68], [3.91, 12.36, 46.41], [1.94, 11.27, 43.72], [3.9, 9.61, 43.46], [1.94, 11.87, 41.24], [3.9, 13.53, 40.97], [1.95, 10.09, 38.28], [3.91, 11.76, 38.02], [1.95, 0.45, 35.8], [3.91, 12.36, 35.53], [1.95, 11.21, 32.62], [3.91, 9.52, 32.49], [1.95, 11.57, 30.1], [3.91, 13.14, 29.64], [1.91, 6.78, 54.64], [3.87, 5.08, 54.44], [1.92, 7.34, 52.18], [3.87, 9.02, 51.98], [1.95, 5.57, 49.16], [3.91, 7.24, 48.9], [1.95, 9.5, 46.68], [3.91, 7.83, 46.41], [1.94, 6.75, 43.72], [3.9, 5.08, 43.46], [1.94, 7.34, 41.24], [3.9, 9.01, 40.97], [1.95, 5.57, 38.28], [3.91, 7.24, 38.02], [1.95, 9.5, 35.8], [3.91, 7.83, 35.53], [1.95, 6.53, 32.9], [3.91, 4.87, 32.73], [1.95, 7.09, 30.4], [3.91, 8.77, 30.05]], "relaxed_positions_A": [[3.92, 2.27, 6.8], [3.91, 0.01, 7.56], [1.96, 1.14, 8.36], [3.91, 0.0, 10.0], [1.96, 1.13, 10.77], [3.92, 2.26, 11.57], [1.96, 1.13, 13.17], [0.0, 2.26, 13.97], [0.0, 0.0, 14.77], [0.0, 2.26, 16.37], [0.0, 0.0, 17.17], [1.96, 1.13, 17.97], [0.0, 0.0, 19.57], [1.96, 1.13, 20.37], [0.0, 2.26, 21.17], [1.96, 1.11, 22.8], [3.92, 2.26, 23.56], [3.91, 0.05, 24.47], [0.0, 2.38, 26.05], [-0.01, 13.56, 26.77], [1.95, 1.04, 27.52], [1.96, 5.66, 6.8], [1.96, 3.4, 7.56], [3.91, 4.53, 8.36], [1.96, 3.39, 10.0], [3.92, 4.52, 10.77], [1.96, 5.65, 11.57], [0.0, 4.52, 13.17], [1.96, 5.65, 13.97], [1.96, 3.39, 14.77], [1.96, 5.65, 16.37], [1.96, 3.39, 17.17], [0.0, 4.52, 17.97], [1.96, 3.39, 19.57], [0.0, 4.52, 20.37], [1.96, 5.65, 21.17], [3.92, 4.49, 22.78], [1.95, 5.62, 23.54], [1.96, 3.39, 24.39], [1.95, 5.57, 26.06], [1.96, 3.33, 26.8], [3.91, 4.79, 27.81], [3.92, 9.05, 6.8], [3.91, 6.79, 7.56], [1.96, 7.92, 8.36], [3.91, 6.79, 10.0], [1.96, 7.91, 10.77], [3.92, 9.05, 11.57], [1.96, 7.92, 13.17], [0.0, 9.05, 13.97], [0.0, 6.79, 14.77], [0.0, 9.05, 16.37], [0.0, 6.79, 17.17], [1.96, 7.92, 17.97], [0.0, 6.79, 19.57], [1.96, 7.92, 20.37], [0.0, 9.05, 21.17], [1.95, 7.89, 22.78], [3.91, 9.05, 23.5], [3.91, 6.73, 24.33], [3.91, 9.01, 25.89], [3.91, 6.85, 26.65], [1.96, 7.94, 27.53], [1.96, 12.45, 6.8], [1.96, 10.18, 7.56], [3.91, 11.31, 8.36], [1.96, 10.18, 10.0], [3.92, 11.31, 10.77], [1.96, 12.44, 11.57], [0.0, 11.31, 13.17], [1.96, 12.44, 13.97], [1.96, 10.18, 14.77], [1.96, 12.44, 16.37], [1.96, 10.18, 17.17], [0.0, 11.31, 17.97], [1.96, 10.18, 19.57], [0.0, 11.31, 20.37], [1.96, 12.44, 21.17], [3.91, 11.36, 22.78], [1.95, 12.45, 23.57], [1.95, 10.17, 24.32], [1.95, 12.36, 25.98], [1.95, 10.15, 26.71], [3.91, 11.1, 27.58], [1.92, 2.16, 54.47], [3.88, 0.46, 54.28], [1.92, 2.72, 52.01], [3.88, 4.41, 51.82], [1.95, 0.95, 49.0], [3.91, 2.62, 48.73], [1.95, 4.88, 46.51], [3.91, 3.21, 46.24], [1.95, 2.13, 43.56], [3.91, 0.46, 43.29], [1.95, 2.73, 41.07], [3.91, 4.39, 40.8], [1.95, 0.95, 38.12], [3.91, 2.62, 37.85], [1.95, 4.88, 35.63], [3.91, 3.21, 35.36], [1.96, 2.25, 32.06], [3.91, 0.57, 31.78], [1.96, 3.2, 29.69], [3.92, 4.89, 29.84], [1.92, 11.2, 54.47], [3.88, 9.51, 54.28], [1.92, 11.76, 52.01], [3.88, 13.45, 51.82], [1.95, 10.0, 49.0], [3.91, 11.66, 48.73], [1.95, 0.36, 46.51], [3.91, 12.26, 46.24], [1.95, 11.18, 43.56], [3.91, 9.51, 43.29], [1.95, 11.77, 41.07], [3.91, 13.44, 40.8], [1.95, 10.0, 38.12], [3.91, 11.66, 37.85], [1.95, 0.36, 35.63], [3.91, 12.26, 35.36], [1.95, 11.24, 32.56], [3.91, 9.56, 32.41], [1.96, 11.51, 30.01], [3.91, 13.05, 29.47], [1.92, 6.68, 54.47], [3.88, 4.99, 54.28], [1.92, 7.24, 52.01], [3.88, 8.93, 51.82], [1.95, 5.47, 49.0], [3.91, 7.14, 48.73], [1.95, 9.4, 46.51], [3.91, 7.74, 46.24], [1.95, 6.66, 43.56], [3.91, 4.99, 43.29], [1.95, 7.25, 41.07], [3.91, 8.91, 40.8], [1.95, 5.47, 38.12], [3.91, 7.14, 37.85], [1.95, 9.4, 35.63], [3.91, 7.74, 35.36], [1.95, 6.52, 32.89], [3.91, 4.88, 32.61], [1.96, 7.17, 30.41], [3.92, 8.82, 29.97]], "largest_force_eV_per_A": 0.069}, "notes_on_the_results": {"warnings": ["The slab of HgF₂ carries a field, by which its levels are put 0.18 eV lower at the interface than in its middle. The values are less sure for that.", "In r²SCAN's narrower gaps the two crystals' bands overlap, so charge that passes between them may make the offsets too small.", "The calculated cell of GeSe differs in shape from its measured one by over 5%, so the fit and the strains may not be the real crystal's."]}, "run_times": ["structure search with the learned potential PET-MAD and D3 (144 atoms): 557 s on 16 vCPUs (AMD EPYC).", "r²SCAN+rVV10 potentials and edges of a bulk crystal in our DFT code, 2 runs (3 to 8 atoms): 5 to 7 s each on 16 vCPUs (AMD EPYC).", "HSE06 band edges of a bulk crystal in our DFT code, 2 runs (3 to 8 atoms): 7 to 10 s each on 16 vCPUs (AMD EPYC).", "r²SCAN+rVV10 relaxation of a slab in our DFT code, 3 runs (60 to 144 atoms): 69 to 900 s each on 16 vCPUs (Intel Xeon).", "r²SCAN+rVV10 single point of a slab in our DFT code, 3 runs (60 to 144 atoms): 70 to 607 s each on 16 vCPUs (Intel Xeon)."]}